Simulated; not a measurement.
{"formula": "V4Al5", "space_group": "I4/mmm", "property": "magnetic ground state among collinear orders", "method": {"name": "r²SCAN", "program": "dft", "known_error": "On metals of V to Ni other than oxides and halides in our tests, it told rightly whether a magnet has a net moment or is an antiferromagnet in 82 of 96, made strong magnets' net moments 14% too large on average, and gave moments to 13 of 22 that have no magnetic order. Its competing phases and elements may have used any of our builds. Put on one zero, their energies agreed within 0.13 meV per atom in nine of ten, but about one magnetic run in fifty ended in another state."}, "notes": ["The moments are spins alone, and a site's is that within a sphere whose radius is about 0.4 of its atom's shortest bond.", "Plain r²SCAN's moments in the antiferromagnetic metals that we tested were about right where the measured ones are large, but 1 to 2 μB too high where those are about 2 μB or less. Plain r²SCAN also gives moments, small or large, to many metals that have no magnetic order.", "r²SCAN's large moments on V made several metals' volumes over 5% too large in our tests."], "caution": "Some of these results are doubtful; see the notes after them.", "values": {"magnetic_order": "antiferromagnetic", "kind_of_order_is_decided_in_this_method": true, "net_moment_μB_per_formula_unit": 0.0, "site_moments_μB": {"V": [1.62, -1.62]}, "list_of_orders": [{"order": "the ground state's order (spins opposed in all of the V–V pairs at 2.69 Å and all at 3.98 Å)", "energy_meV_per_magnetic_atom": -23}, {"order": "spins opposed in all of the V–V pairs at 2.69 Å and half at 3.98 Å (0.7 μB on V)", "energy_meV_per_magnetic_atom": -1.6}, {"order": "spins opposed in all of the V–V pairs at 2.69 Å and none at 3.98 Å (0.4 μB on V)", "energy_meV_per_magnetic_atom": -0.4}, {"order": "no moments", "energy_meV_per_magnetic_atom": 0}]}, "structure": {"cell": {"a": 8.567, "c": 3.613}, "sites": [["V", "8i", 0.3253, 0, 0], ["Al", "2a", 0, 0, 0], ["Al", "8h", 0.331, 0.331, 0]], "relaxed_in": "r²SCAN", "starting_structure": "a calculated one from the Alexandria database"}, "ground_state": {"method": "r²SCAN", "program": "dft", "energy_above_hull_meV_per_atom": 112}, "notes_on_the_results": {"notes": ["By their coarse meshes of k-points, the list's energies can be several meV off.", "Another structure of this formula, one from Alexandria in space group C2/m, lies 43 meV per atom below the crystal.", "Spins are opposed in all of the V–V pairs at 2.78 Å and in none at 2.99 Å. Only some starts reach its moments, and DFT often gives such a metal moments that the real one lacks, so this one's may not be real.", "This is the lowest state found from 15 collinear starts. The list's distances and energies, per V, are from rougher runs with fewer k-points, on the structure relaxed from parallel spins. With the two compared states relaxed and with the full k-points, this state lies 58 meV per V below the state without moments.", "This order ends lower than in the list, after a relaxation that strains the crystal by up to 1.4% and shifts atoms by up to 0.06 Å."]}}